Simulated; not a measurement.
{"formula": "GdYbAgS3", "space_group": "C2/m", "property": "electric field gradients and quadrupole couplings", "method": {"name": "r²SCAN", "program": "dft", "known_error": "In our tests on 74 crystals, none a known magnet or with a U, 83 quadrupole couplings lay typically 10% from the measured ones, but small ones can be far off, and in four salts with nearly degenerate d orbitals Fe's Mössbauer splittings were mostly 1.6 to 3 times too large."}, "notes": ["The gradients are for atoms at rest. Vzz is the tensor's principal value of largest size. A coupling is the size of eQVzz/h, for the isotope's tabulated quadrupole moment Q (Stone, IAEA, INDC(NDS)-0833, 2021). A site's number counts its element's sites in the structure's order.", "Spin–orbit coupling is left out, which can move the gradients at and beside Gd and Yb. In our tests it moved some heavy elements' by next to nothing, and Bi's in Bi₂Se₃ by over half.", "The gradient at Gd is less sure than the known error says: in our tests on three metals, Gd's was 0.4 to 1.6 times the measured one.", "The gradients are those of the magnetic state, whose order, uneven filling of the orbitals or slight distortion can give a site a gradient or an asymmetry that the structure's symmetry forbids. Where it makes a site's atoms differ, the largest is given. An NQR line leaves out the hyperfine field of that order, which would split it.", "The remaining notes are on the crystal's structure and ground state.", "r²SCAN binds trivalent Yb too weakly, by about 0.6 eV for each Yb atom beyond its usual error, and divalent YbCl₂ by 0.4, in our tests against measurement.", "r²SCAN can choose the wrong magnetic order in a metal."], "caution": "Some of these results are doubtful; see the notes after them.", "values": {"sites": {"Ag": {"Vzz_1e21_V_per_m2": -7.04, "asymmetry": 0.11}, "Gd": {"Vzz_1e21_V_per_m2": -2.67, "asymmetry": 0.56, "isotope": "155Gd", "quadrupole_coupling_size_MHz": 82.1, "highest_NQR_line_MHz": 43.1}, "Yb": {"Vzz_1e21_V_per_m2": null}, "S1": {"Vzz_1e21_V_per_m2": 6.58, "asymmetry": 0.1, "Vzz_axis": "towards a neighbouring Ag", "isotope": "33S", "quadrupole_coupling_size_MHz": 11.0, "highest_NQR_line_MHz": 5.53}, "S2": {"Vzz_1e21_V_per_m2": -6.52, "asymmetry": 0.1, "Vzz_axis": "along a", "isotope": "33S", "quadrupole_coupling_size_MHz": 10.9, "highest_NQR_line_MHz": 5.48}, "S3": {"Vzz_1e21_V_per_m2": -1.84, "asymmetry": 0.52, "Vzz_axis": "towards a neighbouring Gd", "isotope": "33S", "quadrupole_coupling_size_MHz": 3.09, "highest_NQR_line_MHz": 1.61}, "S4": {"Vzz_1e21_V_per_m2": 3.42, "asymmetry": 0.27, "Vzz_axis": "towards a neighbouring Ag", "isotope": "33S", "quadrupole_coupling_size_MHz": 5.73, "highest_NQR_line_MHz": 2.9}}}, "structure": {"cell": {"a": 17.256, "b": 3.851, "c": 8.134, "beta": 104.02}, "sites": [["Ag", "4i", 0.0261, 0, 0.7149], ["Gd", "4i", 0.3347, 0, 0.4078], ["Yb", "4i", 0.3677, 0, 0.9285], ["S", "2a", 0, 0, 0], ["S", "2d", 0, 0.5, 0.5], ["S", "4i", 0.1704, 0, 0.3452], ["S", "4i", 0.1822, 0, 0.8438]], "relaxed_in": "r²SCAN", "starting_structure": "a calculated one from the Open Quantum Materials Database"}, "ground_state": {"method": "r²SCAN", "program": "dft", "energy_above_hull_meV_per_atom": 96, "magnetic_order": "antiferromagnetic", "kind_of_order_is_decided_in_this_method": false}, "notes_on_the_results": {"notes": ["In 10²¹ V/m², Vzz comes out as −4.16 (asymmetry 0.51) at Yb. That isn't given as a value, since the f shell may be partly filled, and this calculation can't be relied on for which of its orbitals are filled.", "At Ag and Gd, a coarser mesh of k-points may change the gradient by up to a quarter, or by 0.04 × 10²¹ V/m² where it is small.", "The remaining notes are on the crystal's structure and ground state.", "The magnetic order is undecided, since the lowest states are too close to rank with confidence.", "r²SCAN puts ytterbium's filled 4f states too high, which often closes a gap. In that functional the crystal's electrons nearly fill whole bands, so the real one may well be a semiconductor.", "Spin–orbit coupling takes the ground state's density of states at the Fermi level from 0.41 to 0.18 per eV per atom."]}, "run_times": {"this_property": ["r²SCAN single point with electric field gradients, 2 runs (24 atoms, spin-polarised): 4.9 min (400 k-points) and 5.2 min (225 k-points) on 16 vCPUs (Intel Xeon).", "r²SCAN single point (24 atoms, 225 k-points, spin-polarised): 4.8 min on 16 vCPUs (Intel Xeon).", "Together these used 4.0 vCPU-hours."]}}